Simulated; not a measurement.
{"material": "amorphous SiO₂/largely crystalline HfO₂ with an oxide layer of 75% V and 25% Ta", "family": "dipole layers between amorphous silica and largely crystalline hafnia", "design": {"dopant": "Ta", "codopant": "V", "share": 75}, "added_cations_1e14_per_cm2": {"Ta": 1.81, "V": 5.44}, "method": "Learned potentials made this structure. NEP89 quenched the two films, and PET-MAD relaxed them, and then, with every mass set to 25 u, melted the middle of the stack at 5000 K, held it at 3200 K for 4.5 ps, cooled it to 1400 K in 9 ps and then to 100 K, and relaxed it. r²SCAN at 500 eV (PAW, Γ point, dipole correction) then relaxed it for up to 12 steps, towards 0.12 eV/Å. Atoms tagged 0 stayed where the potentials put them, and those tagged 2 moved as one body. The undoped stacks' and crystalline oxides' values were calculated beforehand in the DFT code, with the same PAW files. A threshold shift is the vacuum step of a blank, which is the same stack with a layer of HfO₂, less this stack's.", "check_against_measurements": "This method missed its check: for six elements, differences between mean shifts were 0.32 V off, where 0.25 was allowed and predicting no change gives 0.44. That supports a large change's direction, and not its size. The other quantities are unchecked. No measured shift was compared for V.", "limits": "There is no silicon channel, gate metal or fixed charge, and the layer was put at the interface by hand. The potentials have no explicit long-range electrostatics. PET-MAD's energies favour large dipoles more than r²SCAN's do, so it probably exaggerates differences between layers. The slab's free faces can set its gap. The melt's height is fixed by an assumed volume for each oxide, which the added thickness mostly repeats.", "note": "This is one small glass. Its step scatters from glass to glass by 0.6 to 1.2 V, depending on the layer, so only the mean of many is a prediction. A state's shares are as the DFT code divides it among the atoms, and another division would give other shares.", "zero_of_the_shifts": "The blank only adds HfO₂ to HfO₂, which should shift nothing, yet its vacuum step lies 0.26 ± 0.05 V from that of the stack with no layer, for an unknown cause. So the zero of these shifts is unsure by about that much, and those from the blank were mostly more negative than the measured ones.", "threshold_shift_of_all_cells_V": {"mean": -0.383, "standard_error": 0.068, "cells": 124, "mean_from_the_stack_with_no_layer": -0.123}, "r2SCAN": {"vacuum_step_hafnia_less_silica_eV": -1.383, "slab_gap_eV": 2.15, "highest_filled_state_shares": {"O": 0.94, "Si": 0.0, "Hf": 0.04, "V": 0.01, "Ta": 0.0}, "lowest_empty_state_shares": {"O": 0.25, "Si": 0.0, "Hf": 0.02, "V": 0.73, "Ta": 0.0}, "threshold_shift_V": -0.11, "largest_force_left_eV_per_angstrom": 0.532, "dopants": {"Ta": {"effective_coordination_number": 5.19, "oxygen_bond_angstrom": 1.945, "share_of_its_oxygens_on_Si": 0.0, "share_of_its_oxygens_on_Hf": 0.73}, "V": {"effective_coordination_number": 3.87, "oxygen_bond_angstrom": 1.722, "share_of_its_oxygens_on_Si": 0.04, "share_of_its_oxygens_on_Hf": 0.61}}, "Si_O_Si_bridges": 47, "oxygens_on_one_Si": 2, "O_O_bonds": 0}, "HSE06_on_that_structure": {"vacuum_step_hafnia_less_silica_eV": -1.457, "slab_gap_eV": 3.292}, "structure_from_the_learned_potentials": {"cell_angstrom": [10.5, 10.5, 30.0], "elements": "O Si Si O O Si Si O O Si O O Si O O O O O Si O O O O O O O O O Si O O Si O O O Si Si O O O Si O O O Si O O Si O O Si Si Si O Si O O O O Si O O Si Si Si O Si Si O O O O Hf Hf O Hf Hf O O O Hf Hf O O O O O O O O O O Hf O O O Hf Hf Hf O O O O O O Hf O Hf O O O O O O O O O Hf Hf Hf O O O Hf O O O Hf O O Hf Hf Hf O O Hf O O Hf O O Hf O Hf V Ta O O V V O O O O O O Ta O O O O V O V O O O O O V O O", "tags": "1000101111101001001100001010101011101111000010000101110001101010001001101211121122121222121222211212211122211212112222212111111212112122221111221111111111111111111111111111", "positions_angstrom": [[10.175, 0.053, 9.965], [2.773, 7.508, 6.094], [5.548, 6.995, 6.898], [3.584, 1.217, 7.839], [2.642, 1.506, 10.363], [3.217, 6.475, 8.604], [10.406, 4.986, 10.602], [2.536, 2.349, 12.993], [4.346, 10.09, 9.937], [4.566, 9.712, 11.531], [8.267, 2.524, 9.202], [2.497, 7.604, 7.694], [2.339, 1.141, 11.929], [8.548, 8.969, 5.936], [0.393, 4.509, 6.673], [10.153, 8.866, 12.112], [6.854, 7.806, 7.41], [10.115, 5.268, 9.036], [3.919, 1.084, 9.419], [4.478, 8.136, 11.878], [9.142, 8.653, 8.506], [6.147, 5.694, 6.137], [2.276, 0.732, 5.707], [8.913, 0.657, 7.473], [1.422, 4.433, 10.904], [10.33, 0.14, 5.329], [0.787, 0.753, 12.171], [8.212, 4.478, 7.38], [10.064, 10.399, 11.586], [4.796, 1.503, 5.557], [9.238, 4.0, 11.129], [2.027, 4.667, 6.626], [2.858, 6.536, 10.148], [8.63, 0.292, 12.166], [5.159, 2.082, 9.767], [0.05, 9.358, 8.927], [5.356, 3.683, 9.564], [3.367, 10.458, 12.34], [5.998, 10.323, 11.995], [1.901, 7.739, 12.276], [6.69, 4.342, 6.837], [7.545, 0.778, 5.213], [4.416, 7.71, 5.942], [2.776, 3.269, 6.217], [7.253, 0.622, 11.389], [5.593, 3.934, 7.98], [2.401, 5.958, 5.659], [9.656, 5.201, 7.488], [9.346, 6.672, 6.877], [7.219, 2.23, 11.605], [8.824, 0.057, 5.941], [2.901, 5.114, 10.97], [0.596, 7.777, 11.374], [0.873, 8.313, 9.858], [1.202, 10.078, 6.034], [2.55, 5.073, 8.115], [4.798, 6.534, 8.258], [10.288, 6.391, 11.376], [4.015, 4.249, 10.222], [6.364, 1.635, 5.97], [6.668, 4.314, 10.289], [6.475, 1.238, 7.552], [7.896, 3.295, 10.594], [3.366, 1.736, 6.324], [7.773, 1.135, 8.536], [0.888, 9.844, 7.625], [3.377, 7.238, 12.707], [8.456, 7.984, 7.202], [6.737, 3.186, 5.725], [3.443, 5.626, 12.398], [7.385, 0.204, 9.806], [1.851, 8.677, 5.441], [1.091, 1.427, 20.607], [4.601, 2.198, 24.361], [7.554, 3.007, 19.634], [8.366, 1.589, 20.885], [0.958, 6.55, 20.681], [2.85, 1.05, 24.785], [3.182, 3.877, 17.562], [2.903, 9.106, 17.39], [2.848, 10.116, 23.258], [6.353, 10.114, 23.256], [4.942, 8.529, 19.63], [4.6, 3.451, 22.78], [7.977, 8.711, 14.847], [6.353, 8.742, 24.726], [9.851, 8.741, 24.738], [8.112, 8.703, 22.775], [0.469, 7.655, 15.87], [2.848, 6.303, 24.787], [7.872, 8.61, 19.799], [4.601, 0.727, 22.97], [9.848, 4.861, 23.262], [8.1, 5.979, 22.967], [6.352, 1.05, 24.784], [9.979, 7.958, 21.022], [8.182, 6.938, 21.005], [4.6, 7.449, 24.358], [2.434, 8.436, 15.622], [1.092, 8.703, 22.775], [8.103, 3.453, 22.778], [7.472, 5.992, 19.314], [6.378, 4.7, 21.178], [6.369, 0.524, 21.003], [1.1, 0.73, 22.969], [2.847, 4.862, 23.265], [4.599, 5.976, 22.972], [0.499, 6.273, 17.349], [1.129, 10.287, 19.375], [6.352, 3.491, 24.732], [2.619, 7.877, 20.494], [8.103, 0.73, 22.966], [6.314, 7.221, 21.554], [4.558, 0.459, 19.108], [1.099, 3.452, 22.782], [2.846, 8.742, 24.726], [6.35, 6.301, 24.785], [8.103, 2.197, 24.36], [6.35, 4.863, 23.262], [4.514, 1.515, 20.791], [4.602, 8.702, 22.775], [4.946, 3.193, 19.647], [10.02, 2.571, 20.769], [3.066, 9.468, 19.282], [2.512, 6.426, 16.629], [9.828, 0.082, 21.178], [6.807, 0.261, 17.157], [8.102, 7.449, 24.358], [9.531, 9.674, 17.297], [9.846, 3.489, 24.736], [6.424, 9.797, 19.031], [9.805, 9.302, 19.496], [1.097, 7.45, 24.359], [9.073, 2.311, 17.338], [9.847, 6.297, 24.787], [9.851, 10.111, 23.26], [9.85, 1.046, 24.787], [1.098, 5.978, 22.971], [4.498, 6.983, 20.903], [2.936, 0.227, 21.148], [2.721, 2.712, 20.478], [9.884, 9.291, 15.3], [2.85, 3.492, 24.737], [1.1, 2.196, 24.364], [3.166, 4.867, 16.085], [7.209, 6.165, 17.376], [1.503, 5.328, 19.065], [1.221, 9.781, 14.794], [8.449, 0.666, 17.047], [1.353, 2.911, 14.208], [5.114, 9.118, 15.341], [3.465, 7.442, 14.272], [1.062, 1.97, 15.742], [4.6, 4.869, 15.468], [2.848, 5.367, 21.187], [6.425, 6.636, 15.627], [3.177, 4.335, 19.434], [8.377, 0.478, 19.135], [10.466, 3.264, 13.564], [0.359, 4.292, 16.899], [6.448, 4.493, 17.651], [6.457, 4.245, 19.539], [2.057, 4.388, 14.776], [6.497, 8.367, 15.709], [4.559, 5.672, 19.336], [1.021, 2.216, 18.573], [8.977, 6.104, 16.965], [0.3, 7.556, 18.817], [8.886, 0.628, 15.423], [0.283, 2.659, 17.16], [6.73, 8.178, 17.528], [9.788, 5.467, 21.17]]}, "structure_after_r2SCAN": {"cell_angstrom": [10.5, 10.5, 30.0], "elements": "O Si Si O O Si Si O O Si O O Si O O O O O Si O O O O O O O O O Si O O Si O O O Si Si O O O Si O O O Si O O Si O O Si Si Si O Si O O O O Si O O Si Si Si O Si Si O O O O Hf Hf O Hf Hf O O O Hf Hf O O O O O O O O O O Hf O O O Hf Hf Hf O O O O O O Hf O Hf O O O O O O O O O Hf Hf Hf O O O Hf O O O Hf O O Hf Hf Hf O O Hf O O Hf O O Hf O Hf V Ta O O V V O O O O O O Ta O O O O V O V O O O O O V O O", "tags": "1000101111101001001100001010101011101111000010000101110001101010001001101211121122121222121222211212211122211212112222212111111212112122221111221111111111111111111111111111", "positions_angstrom": [[10.239, 0.073, 9.97], [2.773, 7.508, 6.094], [5.548, 6.995, 6.898], [3.584, 1.217, 7.839], [2.678, 1.547, 10.398], [3.217, 6.475, 8.604], [10.447, 5.0, 10.601], [2.776, 2.346, 13.032], [4.383, 10.128, 9.887], [4.613, 9.722, 11.463], [8.29, 2.519, 9.201], [2.497, 7.604, 7.694], [2.412, 1.17, 11.972], [8.548, 8.969, 5.936], [0.393, 4.509, 6.673], [10.248, 8.914, 12.099], [6.854, 7.806, 7.41], [10.115, 5.268, 9.036], [3.93, 1.126, 9.418], [4.528, 8.136, 11.74], [9.142, 8.653, 8.506], [6.147, 5.694, 6.137], [2.276, 0.732, 5.707], [8.913, 0.657, 7.473], [1.464, 4.442, 10.905], [10.33, 0.14, 5.329], [0.842, 0.821, 12.223], [8.212, 4.478, 7.38], [10.135, 10.442, 11.595], [4.796, 1.503, 5.557], [9.292, 3.994, 11.143], [2.027, 4.667, 6.626], [2.847, 6.553, 10.144], [8.684, 0.316, 12.147], [5.172, 2.117, 9.771], [0.05, 9.358, 8.927], [5.388, 3.715, 9.573], [3.406, 10.429, 12.294], [6.034, 10.331, 11.975], [1.961, 7.791, 12.312], [6.69, 4.342, 6.837], [7.545, 0.778, 5.213], [4.416, 7.71, 5.942], [2.776, 3.269, 6.217], [7.299, 0.629, 11.384], [5.593, 3.934, 7.98], [2.401, 5.958, 5.659], [9.656, 5.201, 7.488], [9.346, 6.672, 6.877], [7.255, 2.238, 11.596], [8.824, 0.057, 5.941], [2.93, 5.153, 10.992], [0.668, 7.803, 11.377], [0.895, 8.313, 9.843], [1.202, 10.078, 6.034], [2.55, 5.073, 8.115], [4.798, 6.534, 8.258], [10.362, 6.408, 11.38], [4.074, 4.315, 10.257], [6.364, 1.635, 5.97], [6.721, 4.326, 10.274], [6.475, 1.238, 7.552], [7.941, 3.303, 10.592], [3.366, 1.736, 6.324], [7.773, 1.135, 8.536], [0.888, 9.844, 7.625], [3.464, 7.318, 12.694], [8.456, 7.984, 7.202], [6.737, 3.186, 5.725], [3.456, 5.692, 12.42], [7.411, 0.201, 9.804], [1.851, 8.677, 5.441], [2.081, 1.98, 20.881], [5.59, 2.824, 24.654], [8.545, 3.61, 19.967], [9.376, 2.165, 21.169], [1.932, 7.126, 20.955], [3.839, 1.676, 25.079], [4.252, 4.419, 17.876], [3.796, 9.464, 17.66], [3.837, 10.741, 23.551], [7.342, 10.74, 23.55], [5.923, 9.096, 19.887], [5.589, 4.077, 23.073], [8.831, 9.284, 15.201], [7.342, 9.367, 25.02], [10.84, 9.366, 25.031], [9.1, 9.329, 23.068], [1.384, 8.178, 16.203], [3.837, 6.928, 25.08], [8.858, 9.147, 19.997], [5.59, 1.352, 23.264], [10.837, 5.486, 23.556], [9.089, 6.605, 23.26], [7.34, 1.675, 25.078], [10.961, 8.544, 21.317], [9.154, 7.521, 21.275], [5.589, 8.074, 24.651], [3.462, 8.856, 15.78], [2.081, 9.328, 23.068], [9.092, 4.079, 23.071], [8.446, 6.546, 19.586], [7.361, 5.344, 21.481], [7.349, 1.062, 21.267], [2.088, 1.356, 23.262], [3.836, 5.488, 23.558], [5.588, 6.602, 23.265], [1.487, 6.777, 17.631], [2.118, 10.845, 19.637], [7.341, 4.116, 25.026], [3.601, 8.453, 20.768], [9.091, 1.355, 23.259], [7.304, 7.861, 21.833], [5.502, 1.022, 19.377], [2.088, 4.077, 23.075], [3.835, 9.368, 25.019], [7.339, 6.927, 25.078], [9.091, 2.822, 24.653], [7.339, 5.489, 23.555], [5.471, 2.061, 21.065], [5.59, 9.327, 23.068], [5.946, 3.76, 19.987], [11.019, 3.14, 21.073], [4.027, 9.996, 19.497], [3.426, 6.83, 16.752], [10.824, 0.652, 21.462], [7.776, 0.788, 17.487], [9.091, 8.074, 24.651], [10.519, 10.25, 17.593], [10.835, 4.114, 25.029], [7.398, 10.391, 19.363], [10.802, 9.86, 19.773], [2.086, 8.076, 24.652], [10.052, 2.879, 17.611], [10.836, 6.923, 25.08], [10.84, 10.736, 23.553], [10.839, 1.671, 25.08], [2.087, 6.603, 23.264], [5.493, 7.573, 21.181], [3.901, 0.798, 21.443], [3.709, 3.282, 20.769], [10.851, 9.796, 15.621], [3.839, 4.117, 25.03], [2.088, 2.822, 24.657], [4.166, 5.278, 16.323], [8.222, 6.631, 17.645], [2.511, 5.886, 19.344], [2.184, 10.219, 15.044], [9.417, 1.22, 17.34], [2.203, 3.204, 14.488], [5.774, 9.169, 15.567], [3.76, 7.655, 14.213], [1.924, 2.314, 16.054], [5.613, 5.529, 15.798], [3.836, 5.952, 21.477], [7.584, 7.025, 15.804], [4.176, 4.906, 19.731], [9.372, 1.055, 19.426], [11.368, 3.971, 14.117], [1.526, 4.788, 17.065], [7.39, 5.007, 17.961], [7.43, 4.828, 19.855], [3.411, 4.355, 14.989], [7.359, 8.712, 15.918], [5.565, 6.24, 19.635], [2.01, 2.772, 18.858], [9.999, 6.477, 17.309], [1.257, 8.084, 19.104], [9.821, 1.145, 15.712], [1.269, 3.182, 17.432], [7.609, 8.595, 17.705], [10.769, 6.051, 21.454]]}, "run_times": ["melt and quench of 2 cells with the learned potential PET-MAD, 64 runs (172 atoms): 4,335 to 5,712 s each on 4 vCPUs (AMD EPYC).", "r²SCAN relaxation, 128 runs (172 atoms): 114 to 1,247 s each on 16 vCPUs (AMD EPYC, Intel Xeon).", "HSE06 single point, 4 runs (172 atoms): 740 to 2,369 s each on 16 vCPUs (AMD EPYC, Intel Xeon)."]}